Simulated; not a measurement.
{"formula": "C18H16CoN14O2", "space_group": "P-1", "property": "band gap", "method": {"name": "HSE06, without phonons or spin–orbit coupling", "program": "dft", "known_error": "In our tests on 44 magnetic insulators of 3d metals, HSE06 missed the measured gap, mostly an edge of absorption, by 0.7 eV on average, and was usually too wide."}, "notes": ["The least direct gap is taken within one spin.", "Excitations within a partly filled d shell can absorb light far below this gap.", "Coordinates of k are in the reciprocal axes of the conventional cell.", "The remaining notes are on the crystal's structure and ground state.", "r²SCAN+rVV10 can choose the wrong magnetic order, or give one to a crystal that really has none."], "caution": "The crystal's structure or ground state is in some doubt; see the notes after the results.", "values": {"band_gap_eV": 3.85, "gap_type": "indirect", "valence_top_at": "zone-boundary point k = (0.5, 0, 0)", "conduction_bottom_at": "zone-boundary point k = (0.5, 0.5, 0)", "least_direct_gap_eV": 3.96, "least_direct_gap_at": "zone-boundary point k = (0.5, 0.5, 0)"}, "structure": {"cell": {"a": 5.679, "b": 7.476, "c": 11.624, "alpha": 90.5, "beta": 90.03, "gamma": 87.96}, "sites": [["Co", "1a", 0, 0, 0], ["C", "2i", 0.0116, 0.141, 0.7539], ["C", "2i", 0.0162, 0.6575, 0.664], ["C", "2i", 0.076, 0.2022, 0.5452], ["C", "2i", 0.1447, 0.7163, 0.4721], ["C", "2i", 0.1895, 0.6442, 0.5797], ["C", "2i", 0.1962, 0.2558, 0.3628], ["C", "2i", 0.2405, 0.6257, 0.9643], ["C", "2i", 0.339, 0.0343, 0.681], ["C", "2i", 0.4108, 0.4359, 0.8342], ["O", "2i", 0.2698, 0.1475, 0.0768], ["N", "2i", 0.1301, 0.058, 0.8353], ["N", "2i", 0.1366, 0.1286, 0.6541], ["N", "2i", 0.1975, 0.766, 1.0059], ["N", "2i", 0.2437, 0.1859, 0.4661], ["N", "2i", 0.2822, 0.4646, 0.9262], ["N", "2i", 0.3379, 0.9898, 0.7895], ["N", "2i", 0.4777, 0.6037, 0.247], ["H", "2i", 0.042, 0.6024, 0.749], ["H", "2i", 0.157, 0.7884, 0.2355], ["H", "2i", 0.2752, 0.7051, 0.4043], ["H", "2i", 0.3073, 0.2496, 0.0297], ["H", "2i", 0.3348, 0.2429, 0.2988], ["H", "2i", 0.3575, 0.577, 0.5979], ["H", "2i", 0.4161, 0.0981, 0.1111], ["H", "2i", 0.4744, 0.0016, 0.6182]], "relaxed_in": "r²SCAN+rVV10", "starting_structure": "a measured one from the Crystallography Open Database"}, "ground_state": {"method": "r²SCAN+rVV10", "program": "dft", "energy_above_hull_meV_per_atom": 248, "band_gap_eV": 1.75, "magnetic_order": "ferromagnetic", "kind_of_order_is_decided_in_this_method": false}, "notes_on_the_results": {"notes": ["Both edges belong to the minority spin.", "The remaining notes are on the crystal's structure and ground state.", "Its volume ends 6% smaller than in the measured structure from which it began. The calculation leaves out thermal and zero-point expansion.", "The magnetic order is undecided, since the lowest states are too close to rank with confidence."]}, "run_times": {"this_property": ["HSE06 single point with band energies (51 atoms, 18 k-points, bands at 8 k-points, spin-polarised): 2.0 min on 16 vCPUs (AMD EPYC)."]}}